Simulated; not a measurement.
{"formula": "SrNi4Sn2", "space_group": "I4/mcm", "property": "dilute substitutional solute", "of": {"solute": "Mn"}, "method": {"name": "r²SCAN supercell, relaxed in a fixed cell and corrected for its strain", "program": "dft", "known_error": "In pure non-magnetic metals, plain r²SCAN missed 22 measured heats of solution by 0.13 eV on average and up to 0.5, 32 changes of volume by 0.6 Å³ and up to 3.8, with transition metals' the worst, and 18 bindings with a vacancy by 0.07 eV and up to 0.2, and all three heats at saturation were 0.3 to 0.7 eV too high; no compound was checked."}, "notes": ["One atom of Mn took the place of one of Ni or Sn or Sr in a supercell of 56 atoms that repeats every 11.0 Å, and the atoms were relaxed in the fixed cell. Each of three unlike sites was calculated.", "The values leave out spin–orbit coupling."], "caution": "Some of these results are doubtful; see the notes after them.", "structure": {"cell": {"a": 7.839, "c": 7.718}, "sites": [["Sr", "4a", 0, 0, 0.25], ["Ni", "16l", 0.1345, 0.6345, 0.1615], ["Sn", "8h", 0.3392, 0.8392, 0]], "relaxed_in": "r²SCAN", "starting_structure": "a calculated one from the Materials Project"}, "values": {"replaces": "Ni", "heat_of_solution_from_its_element_eV": 0.01, "chemical_potential_of_the_replaced_atom_for_that_heat_from_its_element_eV": 0.0, "heat_of_solution_at_saturation_eV": 0.82, "change_of_volume_Å3_per_solute_atom": 6.8, "solute_moment_μB": 3.6}, "ground_state": {"method": "r²SCAN", "program": "dft", "energy_above_hull_meV_per_atom": 17, "magnetic_order": "none"}, "notes_on_the_results": {"notes": ["Its heat of solution on Ni is 0.01 eV, counted from antiferromagnetic δ-Mn (space group Im-3m, lower in r²SCAN than its usual form). That is for the growth of the host that favours the solute most, with a chemical potential, counted from the element at 0 K, of 0.00 eV for Ni, in equilibrium with elemental Ni. The heat would be 0.41 eV on Sn and 0.78 eV on Sr, in the growth that favours each. At saturation the heat on Ni is 0.82 eV, with chemical potentials, counted from the elements at 0 K, of −0.81 eV for Mn and 0.00 eV for Ni, in equilibrium with elemental Ni and solid MnNi₃ from the Materials Project. The higher the heat at saturation, the less dissolves.", "With the Mn on Ni, relaxing moves the nearest atoms: 5 Ni by between 0.21 Å inwards and 0.08 Å outwards; 4 Sn by between 0.01 Å inwards and 0.18 Å outwards. The Mn ends 0.18 Å off the site, and as nearest neighbours has 5 Ni at 2.47 to 2.82 Å and 4 Sn at 2.70 to 2.75 Å. By the cell's stress and the host's bulk modulus, each atom of Mn would swell the crystal by 6.8 Å³, or 40% of a mean atom's volume. For the fixed cell's strain, 0.01 eV has been taken off its energy there. The solute is set against the supercell relaxed without it, which lies 0.05 eV under the undistorted crystal. The Mn has a moment of 3.65 μB. A real solute's may fluctuate or be screened, which this calculation can't show, and its size and heat depend on it. The cell has a net moment of 4.63 μB, along the solute's. The host's largest moments, up to 0.34 μB, are on 1 Ni at 2.5 Å from the solute's site.", "On Sn the Mn would change the volume by −5.7 Å³, has a moment of 3.84 μB, and has 8 Ni at 2.56 Å. On Sr it would change the volume by −11.3 Å³, has a moment of 4.42 μB, and has 8 Ni at 2.78 to 3.15 Å and 8 Sn at 3.46 to 3.58 Å.", "No site between the atoms was calculated. Each cell was relaxed again after the Mn had been pushed 0.3 Å off its place, so that no symmetry could hold it. That lowered the cell's energy by 0.09 eV for the lone Mn on Sr, and the results above are for that form. A lower form may still have been missed. Zero-point motion and the entropy of vibrations are left out."]}, "run_times": {"this_property": ["Choice of a supercell: 2 s on 16 vCPUs (AMD EPYC).", "r²SCAN single point, 14 runs: from 11 s (14 atoms, 576 k-points) to 15 min (56 atoms, 144 k-points, spin-polarised) on 16 vCPUs, summing to 52 min.", "r²SCAN relaxation in a fixed cell, 13 runs (56 atoms, 16 k-points): from 28 s (4 steps) to 3.9 min (spin-polarised, 6 steps) on 16 vCPUs, summing to 18 min.", "Together these used 19 vCPU-hours.", "Its runs, timed or not, include those on the perfect crystal, but not any shared ones behind its elements' energies and its competing phases."]}}